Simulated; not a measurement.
{"formula": "LiN3O4·2H2O", "space_group": "C2/c", "property": "Bader charges", "method": {"name": "r²SCAN+rVV10, with Bader's analysis of the density", "program": "our DFT code", "known_error": "In our tests on over 100 crystals, our DFT code's and VASP's mean charges of an element differed by 0.01 e in the median, and by about 0.3 e at most, in perchlorates, where our DFT code's match a calculation with all the electrons."}, "notes": ["Sites are numbered by element in the order of the structure's list, and are given only where an element's atoms differ by 0.05 e or more.", "A Bader charge is not an oxidation state: in a salt it's usually smaller, and in an alloy it also counts how the atoms share the space.", "Our own script averages the atoms' charges, and gives any maximum of the density on a bond between two like atoms of a non-metal or metalloid to those atoms.", "The remaining notes are on the crystal's structure and ground state.", "The gap in r²SCAN+rVV10 is typically 20 to 30% too narrow, by our tests."], "values": {"mean_charges_e": {"Li": 0.92, "N": 0.4, "H": 0.62, "O": -0.77}, "charges_of_unlike_sites_e": {"N1": -0.14, "N2": 0.67, "O1": -1.26, "O2": -0.5, "O3": -0.54}, "mean_basin_volumes_Å3": {"Li": 3.0, "N": 7.5, "H": 2.0, "O": 15.9}}, "structure": {"cell": {"a": 12.435, "b": 7.613, "c": 6.027, "beta": 115.38}, "sites": [["Li", "4e", 0, 0.0711, 0.25], ["N", "4e", 0, 0.5329, 0.25], ["N", "8f", 0.0975, 0.44, 0.2683], ["H", "8f", 0.1163, 0.2119, 0.7306], ["H", "8f", 0.1815, 0.0505, 0.695], ["O", "8f", 0.1031, 0.0916, 0.6717], ["O", "8f", 0.106, 0.2808, 0.2553], ["O", "8f", 0.1805, 0.4578, 0.7941]], "relaxed_in": "r²SCAN+rVV10", "starting_structure": "a measured one from the Crystallography Open Database"}, "ground_state": {"method": "r²SCAN+rVV10", "program": "our DFT code", "energy_above_hull_meV_per_atom": 154, "magnetic_order": "none"}, "notes_on_the_results": {"notes": ["The remaining notes are on the crystal's structure and ground state.", "Its volume ends 7% smaller than in the measured structure from which it began. The calculation leaves out thermal and zero-point expansion."]}, "run_times": {"this_property": ["Our DFT code, r²SCAN+rVV10 single point with Bader charges (28 atoms, 150 k-points): 10 s on 16 vCPUs (AMD EPYC)."]}}